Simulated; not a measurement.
{"formula": "ScNiBi", "space_group": "F-43m", "property": "point defect", "of": {"defect": "Te on Bi's site"}, "method": {"name": "HSE06 supercell at one k-point, with the atoms held where r²SCAN left them after a search in PBEsol, and corrected for its size", "program": "VASP 6.6.1, with our DFT code for the band gap and the permittivities, our DFT code for the step to the valence-band top, and pydefect 0.10.1 for the correction", "known_error": "Twenty donors' levels were 0.13 eV from measured ones on average, but the eight deeper than 0.1 eV were 0.3 off and the worst 1.2. Any check of this hybrid's levels against measurement, here or in the notes, used r²SCAN's step from the supercell's highest filled level to the valence-band top. None was repeated with the hybrid's own step, which is used here. That step is calculated in our DFT code, and is taken to be the same in VASP."}, "notes": ["Charges from +1 to −1 were calculated, in a supercell of 48 atoms whose images lie 10.8 Å apart. There, at one mean-value k-point, away from Γ, VASP relaxed ten defect structures with PBEsol, and then, with r²SCAN, the best at each charge that the defect held. A relaxation stops, often at its first step in the second functional, once it is predicted to gain under 4 meV more in the first or 8 meV in the second, and that gain is counted. One that runs out of steps may have up to 50 meV left. The size correction (after Kumagai and Oba) uses a static permittivity of 24.", "Only the nearest neighbours are listed, so longer bonds may be left out.", "A shallow level's depth isn't the hybrid's own, since the model takes its mass and permittivity from the study in r²SCAN.", "The remaining notes are on the crystal's structure and ground state.", "Without spin–orbit coupling, the gap in r²SCAN of a compound of Pb, Bi or Po can be far wider than the real one, as it is in PbTe and Bi₂Te₃."], "caution": "Some of these results are doubtful; see the notes after them.", "values": {"host_band_gap_eV": 0.26, "stable_charges": null, "transition_levels": [{"charges": "+1/0", "above_valence_band_eV": 0.24, "below_conduction_band_eV": 0.02, "kind": "shallow donor"}]}, "structure": {"cell": {"a": 6.21}, "sites": [["Sc", "4a", 0, 0, 0], ["Ni", "4c", 0.25, 0.25, 0.25], ["Bi", "4b", 0.5, 0.5, 0.5]], "relaxed_in": "r²SCAN", "starting_structure": "a calculated one from the Materials Project"}, "ground_state": {"method": "r²SCAN", "program": "our DFT code", "energy_above_hull_meV_per_atom": 0, "magnetic_order": "none"}, "notes_on_the_results": {"notes": ["VASP then ran HSE06 on two of the defect's structures and on the perfect cell, with the atoms held. Those are the states that were stable in r²SCAN or might become so, and the hybrid hasn't tested any other charge. The valence-band top is the perfect cell's highest level, moved by HSE06's own step from its k-point to the true top, and the gap of 0.3 eV is HSE06's by our DFT code. These values leave out spin–orbit coupling, which narrows the ground state's gap by 0.05 eV. The step from the perfect cell's highest filled level to the valence-band top is 0.61 eV, by two HSE06 runs in our DFT code on r²SCAN's structures: the perfect supercell at its one k-point, and the crystal's own cell on a k-mesh. Having only one k-point shifts that level, usually downwards through the exact exchange, and counting the step from it cancels that error.", "The level (+1/0) is shallow: no deeper state of its electron was found, and a hydrogen-like model with a calculated band mass of 0.77 free-electron masses binds it by roughly 0.019 eV.", "Counting from the valence-band top, the study from r²SCAN's energies, in the same gap, has (+1/0) shallow, about 0.019 eV from the conduction-band bottom by a hydrogen-like model.", "At a charge of +1, it has 4 Ni at 2.61 Å and 6 Sc at 3.12 Å, where Bi had 4 Ni at 2.69 Å and 6 Sc at 3.10 Å.", "In HSE06 some of the charge is in a band at a charge of 0, so that state is left out.", "This method can miss carriers that trap themselves on low-spin Co in its oxides, so it may miss one on Ni here, and a shallow level may in truth be deep. At a charge of −1 the extra electrons spread widely from each of the search's usual starting structures that settled in PBEsol, whose conduction band lies too low. So four distorted starting structures were relaxed again at a k-point where that band lies 0.48 eV higher. None gave a settled structure with those electrons localised in the gap. A DX centre isn't ruled out.", "These further numbers aren't settled. A state at a charge of 0 isn't counted, since some of the charge is in a band. If it is counted, then by HSE06's own states, at +1 and 0, (+1/0) lies 0.08 eV above the valence-band top. The energy of so spread an electron depends on the cell. At its one k-point, the perfect crystal's lowest empty level lies 0.06 eV above the conduction-band bottom, and the electron gains up to 0.14 eV by exchange with itself.", "This study doesn't settle the stable charges, so no value is given for them."]}, "run_times": {"this_property": ["Our DFT code, r²SCAN single point (3 atoms, 6×6×6 k-mesh): 5 s on 4 vCPUs (AMD EPYC).", "Our DFT code, HSE06 single point with band energies (3 atoms, 6×6×6 k-mesh, bands at 1 k-point): 13 s on 16 vCPUs (AMD EPYC).", "Our DFT code, r²SCAN single point with band energies (3 atoms, 7×7×7 k-mesh, bands at 4 k-points): 6 s on 4 vCPUs (AMD EPYC).", "Our DFT code, r²SCAN DFPT Γ-point phonons, permittivity and Born charges with their ground state (3 atoms, 7×7×7 k-mesh, further k-points of its own for the field's response): 20 s on 4 vCPUs (AMD EPYC).", "pydefect, finite-size charge corrections, 10 runs: 1 to 2 s each on 4 vCPUs (AMD EPYC), summing to 19 s.", "Our DFT code, HSE06 single point of the perfect supercell for the step to the valence-band top (48 atoms, 1 k-point): 15 s on 16 vCPUs (Intel Xeon).", "Our DFT code, HSE06 single point with band edges for the step to the valence-band top (3 atoms, 392 k-points): 8 s on 16 vCPUs (Intel Xeon).", "Its runs, timed or not, include those on the perfect crystal, and the semilocal search for the defect's structures."]}}